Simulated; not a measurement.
{"formula": "LaRuPtGa2", "space_group": "P4/nmm", "property": "optical response and colour of a metal", "method": {"name": "r²SCAN", "program": "dft", "known_error": "In our tests on 21 metals, its reflectance near 633 nm missed the measured one by 4 percentage points in the median, but by 19 to 28 in copper, TiN and AuAl₂, and in an earlier test by 38 in VN."}, "notes": ["The spectrum is that of independent particles, without local fields or spin–orbit coupling. The free electrons' damping isn't calculated, but taken as 0.1 eV. The transitions between bands are smeared by 0.1 eV, and their lifetimes, which would smooth peaks and dips, are left out.", "A reflectance is a flat surface's at normal incidence, and the colour is that of its mirror reflection in daylight. They and ε are means over polarisations. The film is free-standing and has that mean ε, and the sunlight is AM1.5G. The sphere is far smaller than the wavelength, and a value for a range is a mean over photon energy.", "r²SCAN misplaces the f levels of La, so the transitions from or to them are unreliable.", "The lowest plasmon is taken as the first energy at which ε₁ rises through zero with an ε₂ under 2, or under 5 if that zero is sharp. The strongest peak of energy loss can lie far higher. Over 8 eV ε₁ often grazes zero, so the plasmon can be many eV wide, and another zero could have counted. Its energy hasn't been tested against measurement."], "structure": {"origin_choice": 2, "cell": {"a": 4.458, "c": 9.732}, "sites": [["La", "2c", 0.25, 0.25, 0.2237], ["Ru", "2a", 0.75, 0.25, 0], ["Pt", "2c", 0.25, 0.25, 0.6243], ["Ga", "2b", 0.75, 0.25, 0.5], ["Ga", "2c", 0.25, 0.25, 0.8848]], "relaxed_in": "r²SCAN", "starting_structure": "a calculated one from the Open Quantum Materials Database"}, "values": {"unscreened_plasma_energy_of_free_electrons_eV": 3.64, "least_unscreened_plasma_energy_over_polarisations_eV": 2.93, "polarisation_of_plasmon_and_onset": "across c", "lowest_plasmon_eV": 12.99, "interband_onset_eV": null, "reflectance_percent": {"450 nm": 48, "550 nm": 58, "633 nm": 57, "650 nm": 58}, "permittivity_at_633_nm": {"ε1": -3.2, "ε2": 20}, "interband_ε2": {"0.5 eV": 45, "0.75 eV": 37, "1 eV": 38, "1.25 eV": 35, "1.5 eV": 33, "2 eV": 20, "3 eV": 11, "5 eV": 7.5}, "plasmonic_quality_−ε1/ε2_at_633_nm": 0.16, "colour_CIELAB": {"L*": 80, "a*": -3, "b*": 8, "C*": 9}, "sunlight_absorbed_by_an_opaque_piece_percent": 41, "daylight_through_a_10_nm_film_percent": 25, "width_of_hyperbolic_range_eV": 0.0, "absorption_of_a_small_sphere_in_water_um2_per_um3": {"400 to 700 nm": 19, "700 to 1350 nm": 4.4}, "mean_interband_ε2_from_800_to_2500_nm": 37}, "ground_state": {"method": "r²SCAN", "program": "dft", "energy_above_hull_meV_per_atom": 6, "magnetic_order": "none"}, "notes_on_the_results": {"notes": ["The free electrons' plasma energy is 3.64 eV (3.9 across c and 2.9 along c). The plasmon is given for light polarised across c, where the crystal conducts best. That polarisation's ε₁ first rises through zero at 0.92 eV, but with an ε₂ of 37 that is too damped to count as a plasmon. The lowest zero that is sharp, or has little loss, is the plasmon at 12.99 eV.", "For light polarised across c, the ε₂ of the transitions between bands is already over 1 at 0.3 eV, the lowest energy that is looked at, so no onset is given. A clear window, in which it stays under 1 just above the plasmon, is looked for only where the plasmon lies under 5 eV.", "At 633 nm, depending on the polarisation, it reflects 58% across c and 55% along c, a contrast of 3 points.", "The absorption of a small sphere of it in water has no strong, clear peak between 0.5 and 5 eV, but rises to 66 μm² per μm³ by 5 eV. The sphere's plasmon needs ε₁ near −3.5 and a small ε₂.", "From 6.32 eV to 6.80 eV, ε₁ is negative for one polarisation and positive for another, and that is the widest of several such stretches. But to count as hyperbolic it has to be larger in size than ε₂ in both, and no such range is 0.05 eV wide. Within that stretch it comes nearest at 6.48 eV, where ε is 0.46 + 5.4i across c and −1.1 + 4.9i along c."]}, "run_times": {"this_property": ["r²SCAN single point with independent-particle optics (10 atoms, 294 k-points, 147-point k-mesh for the optics, 175 bands, k·p interpolation between the k-points): 1.8 min on 4 vCPUs (AMD EPYC)."]}}